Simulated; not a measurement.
{"material": "amorphous Al₅₆Si₃₄Ge₁₀ oxide", "family": "silicate glasses and oxynitrides", "design": {"base": "Al", "second": "Ge", "second_percent": 10, "third": "Si", "third_percent": 34, "fourth": null, "fourth_percent": 0, "nitrogen": 0}, "nominal_atomic_percent": {"Al": 20.59, "Ge": 3.68, "O": 63.24, "Si": 12.5}, "method": "One cell of this glass, which learned potentials quenched from the melt and DFT then relaxed. One cell's values scatter about the glass's. Springs kept the hot anions from pairing. So fast a quench leaves more disorder than a real glass has, and the composition may really crystallise or unmix. VASP then calculated the cells in r²SCAN+rVV10 at one k-point, without spin. A cell counts as relaxed if no force is over 0.15 eV/Å. A learned potential proposes how the ions follow a strain or a field, and directions in which it slides are pinned. That can leave one cell's modulus a fifth too high. The moduli are Voigt's averages, an upper bound. Neighbours are counted within 1.32 times the cation's usual distance to its three nearest anions, and their means are over the cations. The mean bond length averages each kind of bond's median. The formation energy is from the elements' crystals and molecules, whose runs had their own cutoff and k-meshes, with no correction. The electrons' responses are plain r²SCAN's. The spectrum is of independent electrons on a finer mesh, with the empty bands raised by HSE06's shift. Tauc's line is fitted where α is 30,000 to 200,000 per cm, and no gap is given where it ends well below the cells' lowest transitions. The index is at 633 nm, from ε∞ in a finite field, with that spectrum's dispersion.", "check_against_measurements": {"summary": "Against measurements on dense films and bulk glasses of oxides and oxynitrides, this method's mean error, and its root-mean-square error in a change, were: density 1% low and 5% (45 cases); Young's modulus 18% low and 21% (29 cases); index 1% high and 3% (34 cases); dielectric constant κ 3% low and 37% (76 cases); Tauc gap 13% low and 23% (31 cases, and 1 with no value). Over amorphous materials of all sorts, they were 1% high and 2% for 50 bond lengths, and 1% high and 13% for 53 coordination numbers. No formation energy or thermal conductivity was compared.", "properties": {"density": {"bar": "met", "least_change_taken_as_resolved": "12%"}, "Young's modulus": {"bar": "missed, with an error in a change of 21% (23% among films), against a bar of 11% and 64% for predicting no change", "least_change_taken_as_resolved": "26%"}, "refractive index": {"bar": "missed, with an error in a change of 4.1% among films, against a bar of 3.5% and 19% for predicting no change", "least_change_taken_as_resolved": "7%"}, "dielectric constant κ": {"bar": "missed, with an error in a change of 37% (45% among films), against a bar of 15% and 90% for predicting no change", "least_change_taken_as_resolved": "45%"}, "Tauc gap": {"bar": "missed, with an error in a change of 23%, against a bar of 9% and 39% for predicting no change", "least_change_taken_as_resolved": "26%"}, "mean bond length": {"bar": "missed, with an error in a change of 2.7% among films, against a bar of 2% and 22% for predicting no change", "least_change_taken_as_resolved": "4%"}, "mean coordination number": {"bar": "missed, with an error in a change of 13% (15% among films), against a bar of 10% and 69% for predicting no change", "least_change_taken_as_resolved": "17%"}}}, "atoms_in_the_cell": {"Al": 20, "Ge": 3, "O": 62, "Si": 13}, "density_g_per_cm3": 2.755, "youngs_modulus_gpa": 96.341, "mean_coordination": 4.111, "mean_bond_length_angstrom": 1.726, "formation_energy_ev_per_atom": -2.932, "static_dielectric_constant": 5.947, "refractive_index": 1.573, "tauc_gap_ev": 5.556, "bulk_modulus_gpa": 60.202, "shear_modulus_gpa": 39.059, "electronic_dielectric_constant": 2.443, "hse06_gap_between_levels_at_gamma_ev": 5.153, "failures": [], "structure_from_the_learned_potential": {"cubic_cell_side_angstrom": 10.878, "positions_angstrom": {"Al": [[5.787, 8.24, 7.97], [4.641, 7.693, 3.039], [1.015, 1.051, 2.872], [0.418, 7.031, 1.75], [5.523, 0.622, 2.284], [3.295, 1.178, 0.446], [2.092, 7.848, 7.558], [7.005, 2.301, 0.12], [5.367, 3.241, 2.83], [2.74, 10.754, 8.394], [9.679, 7.184, 8.378], [0.1, 5.352, 10.41], [6.639, 8.644, 5.423], [8.444, 9.626, 9.011], [0.076, 4.269, 3.055], [7.681, 4.802, 9.642], [9.461, 9.648, 6.151], [7.876, 1.003, 5.923], [1.077, 8.378, 9.875], [0.874, 0.382, 10.751]], "Ge": [[2.568, 4.901, 8.318], [9.522, 1.926, 9.24], [8.379, 7.276, 0.458]], "O": [[10.541, 2.38, 7.943], [2.344, 0.736, 9.851], [3.998, 3.957, 8.68], [3.838, 0.131, 5.638], [6.406, 1.041, 9.927], [0.71, 2.294, 5.61], [6.903, 7.397, 6.703], [0.252, 9.698, 10.563], [10.654, 1.837, 10.687], [5.99, 2.17, 1.576], [7.029, 6.152, 0.027], [3.786, 4.023, 2.731], [1.752, 4.356, 6.869], [4.306, 0.065, 1.254], [8.011, 2.414, 4.96], [2.428, 9.037, 8.872], [8.368, 3.119, 9.638], [3.524, 6.449, 3.607], [6.2, 3.779, 10.296], [7.433, 8.558, 1.175], [7.497, 4.993, 5.535], [4.062, 9.075, 3.925], [2.395, 1.285, 3.796], [9.402, 5.716, 9.648], [1.654, 4.261, 4.25], [9.287, 8.893, 7.672], [2.502, 8.73, 6.144], [3.408, 2.746, 5.625], [0.537, 7.485, 8.4], [0.676, 8.355, 2.752], [7.766, 10.009, 5.574], [6.724, 9.693, 8.524], [4.469, 0.098, 8.29], [1.378, 4.637, 9.535], [7.05, 5.319, 8.139], [6.797, 1.121, 7.269], [6.471, 8.076, 3.728], [10.613, 8.923, 5.158], [1.359, 0.366, 7.352], [0.899, 6.953, 0.067], [0.041, 2.537, 2.488], [9.424, 4.407, 3.801], [9.006, 0.319, 9.267], [1.709, 0.87, 1.304], [4.987, 7.493, 1.356], [3.798, 2.818, 0.165], [3.091, 6.482, 7.847], [1.281, 5.538, 2.391], [8.944, 8.887, 3.24], [8.502, 2.298, 1.156], [10.702, 10.8, 3.286], [9.694, 0.548, 6.334], [6.743, 4.117, 3.325], [8.807, 8.106, 9.838], [5.105, 8.894, 6.351], [4.998, 1.664, 3.773], [9.581, 6.694, 1.52], [9.254, 6.29, 6.969], [10.437, 4.272, 0.881], [4.387, 5.458, 10.805], [6.81, 10.502, 2.82], [5.348, 7.572, 9.483]], "Si": [[2.743, 5.13, 3.203], [7.959, 3.938, 4.37], [10.013, 2.722, 1.098], [0.209, 1.329, 6.815], [3.758, 9.401, 5.454], [7.722, 5.897, 6.816], [6.028, 0.41, 8.506], [5.365, 6.749, 10.868], [4.555, 3.938, 10.212], [1.918, 3.381, 5.645], [7.452, 9.059, 2.708], [3.669, 1.425, 4.699], [10.512, 9.243, 3.585]]}}, "structure_relaxed_by_dft": {"cubic_cell_side_angstrom": 10.842, "positions_angstrom": {"Al": [[5.769, 8.207, 7.936], [4.639, 7.679, 3.036], [1.005, 1.054, 2.893], [0.443, 7.036, 1.743], [5.496, 0.609, 2.282], [3.258, 1.157, 0.466], [2.082, 7.819, 7.517], [6.987, 2.286, 0.12], [5.361, 3.232, 2.807], [2.729, 10.729, 8.369], [9.642, 7.158, 8.347], [0.096, 5.33, 10.395], [6.62, 8.608, 5.399], [8.421, 9.594, 8.98], [0.079, 4.281, 3.008], [7.631, 4.783, 9.621], [9.432, 9.62, 6.127], [7.855, 1.001, 5.878], [1.087, 8.346, 9.84], [0.851, 0.365, 10.727]], "Ge": [[2.544, 4.879, 8.292], [9.493, 1.934, 9.205], [8.36, 7.228, 0.449]], "O": [[10.498, 2.401, 7.899], [2.318, 0.721, 9.832], [3.969, 3.917, 8.645], [3.842, 0.143, 5.641], [6.412, 1.022, 9.893], [0.695, 2.294, 5.565], [6.888, 7.369, 6.677], [0.236, 9.642, 10.544], [10.626, 1.841, 10.656], [5.966, 2.148, 1.563], [6.988, 6.112, 0.043], [3.793, 4.025, 2.717], [1.709, 4.363, 6.838], [4.274, 0.042, 1.262], [7.989, 2.41, 4.915], [2.422, 9.01, 8.829], [8.339, 3.118, 9.631], [3.533, 6.442, 3.626], [6.164, 3.755, 10.27], [7.42, 8.528, 1.156], [7.443, 4.972, 5.501], [4.07, 9.076, 3.9], [2.4, 1.274, 3.794], [9.35, 5.7, 9.656], [1.652, 4.259, 4.216], [9.26, 8.856, 7.639], [2.481, 8.704, 6.1], [3.393, 2.761, 5.616], [0.539, 7.447, 8.373], [0.709, 8.366, 2.736], [7.74, 9.977, 5.542], [6.707, 9.659, 8.478], [4.453, 0.11, 8.258], [1.355, 4.59, 9.513], [7.005, 5.292, 8.115], [6.788, 1.127, 7.233], [6.455, 8.033, 3.704], [10.587, 8.868, 5.154], [1.357, 0.38, 7.323], [0.915, 6.921, 0.062], [0.042, 2.53, 2.504], [9.406, 4.428, 3.789], [9.019, 0.311, 9.238], [1.68, 0.846, 1.322], [4.95, 7.475, 1.353], [3.754, 2.796, 0.179], [3.088, 6.457, 7.818], [1.301, 5.552, 2.374], [8.927, 8.838, 3.228], [8.474, 2.26, 1.163], [10.645, 10.783, 3.325], [9.655, 0.551, 6.307], [6.745, 4.122, 3.259], [8.769, 8.07, 9.793], [5.085, 8.85, 6.327], [4.994, 1.668, 3.765], [9.574, 6.677, 1.524], [9.224, 6.227, 6.96], [10.413, 4.26, 0.918], [4.346, 5.438, 10.76], [6.795, 10.466, 2.816], [5.329, 7.548, 9.449]], "Si": [[2.747, 5.131, 3.191], [7.942, 3.937, 4.331], [9.982, 2.704, 1.113], [0.202, 1.337, 6.78], [3.749, 9.38, 5.434], [7.685, 5.86, 6.789], [6.015, 0.408, 8.468], [5.332, 6.726, 10.831], [4.519, 3.91, 10.183], [1.897, 3.388, 5.616], [7.438, 9.023, 2.69], [3.67, 1.434, 4.701], [10.487, 9.214, 3.585]]}}, "run_times": ["melt and quench on the learned potential PET-MAD-S 1.6 (with VASP's single points, to correct its pressure), 6 runs (98 to 103 atoms): 8,351 to 9,295 s each on 4 vCPUs (AMD EPYC).", "r²SCAN+rVV10 relaxation in VASP, 6 runs (98 to 103 atoms): 321 to 1,082 s each on 16 vCPUs (AMD EPYC, Intel Xeon).", "r²SCAN response to a field in VASP, 4 runs (98 atoms): 865 to 1,101 s each on 16 vCPUs (AMD EPYC, Intel Xeon).", "r²SCAN+rVV10 force constants in VASP, 4 runs (98 atoms): 638 to 1,530 s each on 16 vCPUs (AMD EPYC, Intel Xeon).", "r²SCAN+rVV10 elastic constants in VASP, 6 runs (98 to 103 atoms): 1,384 to 1,999 s each on 16 vCPUs (AMD EPYC, Intel Xeon).", "HSE06 levels in VASP, 4 runs (98 atoms): 103 to 191 s each on 16 vCPUs (AMD EPYC, Intel Xeon).", "r²SCAN optical spectrum in VASP, 4 runs (98 atoms): 522 to 730 s each on 16 vCPUs (AMD EPYC)."]}